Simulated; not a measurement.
{"formula": "MgGa2GeN4", "space_group": "I-42m", "property": "point defect", "of": {"defect": "Li on Mg's site"}, "method": {"name": "DD-RSH-CAM supercell at one k-point, with the atoms held where r²SCAN left them after a search in PBEsol, and corrected for its size", "program": "VASP 6.6.1, with our DFT code for the band gap and the permittivities, and pydefect 0.10.1 for the correction", "known_error": "Four deep acceptors' levels were 0.4 to 1.2 eV deeper than measured."}, "notes": ["Charges from +1 to −1 were calculated, in a supercell of 80 atoms whose images lie 9.9 Å apart. There, at one mean-value k-point, away from Γ, VASP relaxed ten defect structures with PBEsol, and then, with r²SCAN, the best at each charge that the defect held. A relaxation stops, often at its first step in the second functional, once it is predicted to gain under 4 meV more in the first or 8 meV in the second, and that gain is counted. One that runs out of steps may have up to 50 meV left. The size correction (after Kumagai and Oba) uses a static permittivity of 9.1 to 9.7 by axis.", "Only the nearest neighbours are listed, so longer bonds may be left out.", "The remaining notes are on the crystal's structure and ground state.", "The gap in r²SCAN is typically 20 to 30% too narrow, by our tests."], "structure": {"cell": {"a": 4.574, "c": 8.815}, "sites": [["Mg", "2a", 0, 0, 0], ["Ga", "4d", 0, 0.5, 0.25], ["Ge", "2b", 0, 0, 0.5], ["N", "8i", 0.2319, 0.2319, 0.3742]], "relaxed_in": "r²SCAN", "starting_structure": "a calculated one from the Alexandria database"}, "values": {"host_band_gap_eV": 3.94, "stable_charges": [0, -1], "further_charges_may_be_stable": true, "transition_levels": [{"charges": "0/-1", "above_valence_band_eV": 1.31, "below_conduction_band_eV": 2.64}]}, "ground_state": {"method": "r²SCAN", "program": "our DFT code", "energy_above_hull_meV_per_atom": 24, "magnetic_order": "none"}, "notes_on_the_results": {"notes": ["VASP then ran DD-RSH-CAM on three of the defect's structures and on the perfect cell, with the atoms held. Those are the states that were stable in r²SCAN or might become so, and the hybrid hasn't tested any other charge. The valence-band top is the perfect cell's highest level, moved by r²SCAN's step from its k-point to the true top, and the gap of 3.9 eV is DD-RSH-CAM's by our DFT code. DD-RSH-CAM's share of exact exchange falls from 100% at short range to 20% at long range, which is the inverse of the crystal's electronic permittivity, and is half way between at 0.3 Å.", "As the Fermi level rises through the gap, the defect's charge goes from 0 to −1. (0/−1) lies 1.31 eV above the valence-band top and 2.64 eV below the conduction-band bottom. No positive state was found to be stable in the gap (but no starting structure put a second hole into the first one's distortion).", "Counting from the valence-band top, the study from r²SCAN's energies, in HSE06's gap of 3.4 eV, has (0/−1) at 0.90 eV. That puts (0/−1) 2.53 eV below HSE06's conduction-band bottom. That study's energy at a charge of 0 isn't plain r²SCAN's, whose self-interaction tends to spread a carrier. The trapped hole's energy is taken from its orbital, as calculated in the same structure without that carrier.", "At a charge of −1, it has 4 N at 2.02 to 2.05 Å, where Mg had 4 N at 2.06 Å. At a charge of 0, with one unpaired electron and 68% of the atoms' spin on one N, it has 4 N at 1.98 to 2.37 Å, where Mg had 4 N at 2.06 Å.", "With self-interaction taken out, the study in r²SCAN traps a hole 0.90 eV from the valence-band top, at a charge of 0. Methods can differ by half an eV or more on such a carrier, even on one structure."]}, "run_times": {"this_property": ["Our DFT code, r²SCAN DFPT permittivity and Born charges with their ground state (8 atoms, 147 k-points, further k-points of its own for the field's response): 25 s on 4 vCPUs (AMD EPYC).", "Our DFT code, RPA@r²SCAN dielectric matrix at one q-point with its ground state (8 atoms, 9 k-points, 828 empty bands, 150 eV screening cutoff): 22 s on 4 vCPUs (AMD EPYC).", "Our DFT code, DD-RSH-CAM single point (8 atoms, 5×5×5 k-mesh): 19 s on 16 vCPUs (AMD EPYC).", "Our DFT code, DD-RSH-CAM's screened stand-in single point with band energies (8 atoms, 5×5×5 k-mesh, bands at 1 k-point): 36 s on 16 vCPUs (AMD EPYC).", "Our DFT code, r²SCAN single point (8 atoms, 5×5×5 k-mesh): 6 s on 4 vCPUs (AMD EPYC).", "Our DFT code, HSE06 single point with band energies (8 atoms, 5×5×5 k-mesh, bands at 1 k-point): 22 s on 16 vCPUs (AMD EPYC).", "Our DFT code, r²SCAN single point with band energies (8 atoms, 245 k-points, bands at 4 k-points): 7 s on 4 vCPUs (AMD EPYC).", "Our DFT code, r²SCAN DFPT Γ-point phonons, permittivity and Born charges with their ground state (8 atoms, 147 k-points, further k-points of its own for the field's response): 18 s on 16 vCPUs (AMD EPYC).", "pydefect, finite-size charge corrections, 14 runs: 2 to 3 s each on 4 vCPUs (AMD EPYC), summing to 40 s.", "Its runs, timed or not, include those on the perfect crystal, and the semilocal search for the defect's structures."]}}